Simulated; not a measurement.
{"formula": "Sn(PF6)F", "space_group": "P1", "property": "point defect", "of": {"defect": "In on Sn's site", "site": ["Sn", "1a", 0.3491, 0.6933, 0.597]}, "method": {"name": "r²SCAN+rVV10 supercell at one k-point, searched from several starting structures in PBEsol, corrected for its size, and set against HSE06's band edges", "program": "VASP 6.6.1, with our DFT code for the band edges and the permittivity, and pydefect 0.10.1 for the correction"}, "notes": ["Charges from +1 to −1 were calculated, in a supercell of 90 atoms whose images lie 10.4 Å apart. There, at one mean-value k-point, away from Γ, VASP relaxed eleven defect structures with PBEsol, and then, with r²SCAN+rVV10, the best at each charge that the defect held. A relaxation stops, often at its first step in the second functional, once it is predicted to gain under 4 meV more in the first or 8 meV in the second, and that gain is counted. One that runs out of steps may have up to 50 meV left. The size correction (after Kumagai and Oba) uses a static permittivity of 10.9 to 17.9 by axis. Of two sites it is on the one that is lowest at a charge of −1, by 0.02 eV in PBEsol. Its other charges were started only there, and on another site its levels may differ.", "Only the nearest neighbours are listed, so longer bonds may be left out.", "The remaining notes are on the crystal's structure and ground state.", "The gap of a halide in r²SCAN+rVV10 is typically 25 to 35% too narrow, by our tests."], "caution": "Some of these results are doubtful; see the notes after them.", "values": {"stable_charges": null, "transition_levels": null, "formation_energy_with_fermi_level_at_valence_band_top_eV": null, "formation_energy_with_fermi_level_in_mid_gap_eV": null}, "structure": {"cell": {"a": 4.697, "b": 6.998, "c": 7.218, "alpha": 105.32, "beta": 103.42, "gamma": 90.5}, "sites": [["Sn", "1a", 0, 0, 0], ["Sn", "1a", 0.3491, 0.6933, 0.597], ["P", "1a", 0.5954, 0.5394, 0.0864], ["P", "1a", 0.887, 0.158, 0.5167], ["F", "1a", 0.0279, 0.9495, 0.4279], ["F", "1a", 0.0847, 0.1621, 0.7375], ["F", "1a", 0.1533, 0.2774, 0.4795], ["F", "1a", 0.3365, 0.4197, 0.1269], ["F", "1a", 0.3923, 0.5331, 0.8649], ["F", "1a", 0.4656, 0.7466, 0.1751], ["F", "1a", 0.5396, 0.9243, 0.868], ["F", "1a", 0.627, 0.0338, 0.5547], ["F", "1a", 0.6955, 0.1438, 0.2962], ["F", "1a", 0.7233, 0.3342, 0.9894], ["F", "1a", 0.7583, 0.3624, 0.6064], ["F", "1a", 0.8007, 0.5497, 0.301], ["F", "1a", 0.8573, 0.6612, 0.0399], ["F", "1a", 0.986, 0.7701, 0.7274]], "relaxed_in": "r²SCAN+rVV10", "starting_structure": "a guess, made by putting other elements into another crystal's structure, and relaxing or resizing it with learned potentials"}, "ground_state": {"method": "r²SCAN+rVV10", "program": "our DFT code", "energy_above_hull_meV_per_atom": 0, "magnetic_order": "none"}, "notes_on_the_results": {"notes": ["The band edges are HSE06's, by our DFT code, 6.2 eV apart. Aligned by the mean electrostatic potential, HSE06's valence-band top lies 0.47 eV below r²SCAN+rVV10's, and its conduction-band bottom 0.40 eV above r²SCAN+rVV10's, whose gap is 5.38 eV with the supercell's settings. These values leave out spin–orbit coupling, which narrows the ground state's gap by 0.05 eV. Unless it is said below, a deep level stays put while those edges move, so its depth changes by that edge's shift.", "The defect's levels aren't settled, since at a charge of +1 a run didn't finish or didn't settle.", "The study goes on without counting those runs of the defect, so none of the numbers below is settled. As the Fermi level rises through the gap, the defect's charge goes from +1 to 0, then −1. (+1/0) lies 2.48 eV above the valence-band top and 3.77 eV below the conduction-band bottom. (0/−1) lies 2.51 eV above the valence-band top and 3.73 eV below the conduction-band bottom. A missing state could only deepen the acceptor level.", "At a charge of −1, it has 12 F at 2.63 to 3.13 Å, where Sn had 10 F at 2.14 to 3.33 Å, and lies 0.4 Å off the site. At a charge of 0, with one unpaired electron and 71% of the atoms' spin on one In, it has 4 F at 2.18 to 2.53 Å, where Sn had 3 F at 2.14 to 2.45 Å, and lies 0.3 Å off the site. At a charge of +1, it has 6 F at 2.06 to 2.23 Å, where Sn had 3 F at 2.14 to 2.45 Å, and lies 0.9 Å off the site, and 2 F atoms have moved 0.9 Å towards the defect's site.", "Formation energy, not settled: 0.61 eV with the Fermi level in mid-gap (−1.26 eV at the valence-band top and −2.51 eV at the conduction-band bottom), under the conditions of growth that favour the defect most, with chemical potentials, counted from the elements at 0 K, of −1.15 eV for In and −0.92 eV for Sn, in equilibrium with elemental P, solid PF₅ from the Materials Project and solid InF₃ from the Materials Project. Where the energy is below zero, the defect would form until it had moved the Fermi level.", "At a charge of 0 the defect can capture an electron from the conduction-band bottom, which frees 3.73 eV. Its luminescence isn't settled, since its levels aren't, so these numbers are only for information. The atoms then move, by 8.1 amu^½ Å in mass-weighted distance, and give 1.91 eV to phonons, so the emission peaks at 1.82 eV. Of that relaxation, 0.64 eV is the correction for the cell's size, mostly for the ions' polarisation beyond it. The motion and its forces are only those within the cell. By the forces that set off that motion, the phonons' mean energy is 46 meV, and so the Huang–Rhys factor is 41. That makes the band 0.70 eV wide at half its height in the cold, and 0.83 eV at 300 K. The two states' parabolas cross 0.43 eV up, which is the classical barrier to capture without light. Any error in HSE06's gap passes into these energies.", "At a charge of +1 at least one starting structure didn't settle, or rearranged the whole cell, and is left out."], "on_the_method": {"known_error": "Twenty donors' levels were 0.15 eV from measured ones on average, but the seven deeper than 0.1 eV were 0.4 off and the worst 1.4; formation energies were 0.5 eV off for Schottky and Frenkel pairs, nearly all in halides, and a like calculation of neutral oxygen vacancies was 0.8 eV off."}}, "run_times": {"this_property": ["Our DFT code, r²SCAN single point (18 atoms, 45 k-points): 16 s on 4 vCPUs (AMD EPYC).", "Our DFT code, r²SCAN single point (18 atoms, 200 k-points): 14 s on 16 vCPUs (AMD EPYC).", "Our DFT code, r²SCAN single point with band energies, 3 runs (18 atoms, 45 k-points): from 6 s (bands at 30 k-points) to 20 s (bands at 170 k-points) on 16 vCPUs, summing to 37 s.", "Our DFT code, HSE06 single point with band energies (18 atoms, 36 k-points, bands at 2 k-points): 2.1 min on 16 vCPUs (Intel Xeon).", "Our DFT code, r²SCAN single point with band energies (18 atoms, 96 k-points, bands at 4 k-points): 6 s on 16 vCPUs (AMD EPYC).", "Our DFT code, r²SCAN DFPT Γ-point phonons, permittivity and Born charges with their ground state (18 atoms, 45 k-points, further k-points of its own for the field's response): 96 s on 16 vCPUs (Intel Xeon).", "pydefect, finite-size charge corrections, 11 runs: 2 to 3 s each on 4 vCPUs, summing to 27 s.", "Its runs, timed or not, include those on the perfect crystal, and any on an element, but not those behind its hull of competing phases."]}}